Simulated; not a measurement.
{"material": "Si₀.₉₆₈₇₅Sn₀.₀₃₁₂₅/Ge on Ge(001)", "family": "junctions of silicon, germanium and tin", "design": {"substrate": "Ge", "face": "001", "first": "Si0.96875Sn0.03125", "second": "Ge"}, "junction": "Si₀.₉₆₈₇₅Sn₀.₀₃₁₂₅/Ge on Ge(001)", "substrate": "Ge", "face": "001", "method": "VASP. Each layer is strained to the substrate's lattice and relaxed in r²SCAN+rVV10. Its band edges are HSE06's, plus the shift that spin–orbit coupling gives the valence edge in r²SCAN. A superlattice of the two, relaxed in r²SCAN, lines them up. An alloy's conduction edge is the centre of its lowest unfolded valley. Its valence edge comes from the centre of its cell's three top levels, split again by the standard three-band formula, with its parents' calculated splitting under this strain and the cell's own strength of spin–orbit coupling.", "check_against_measurements": {"summary": "Against 19 measured junctions on (001), the barrier for holes missed by 0.10 eV on average, which passed narrowly. Most were measured by only one laboratory each, 17 have pure silicon as one side, and only three differ in tin, by up to 10%. The four barriers for electrons all join silicon to alloys with at most 35% germanium, so those in germanium-rich or tin alloys are unchecked, as are junctions of germanium with its tin alloys, the (110) face and the gaps.", "properties": {"barrier for holes": {"bar": "met", "least_change_taken_as_resolved": "0.2 eV"}, "barrier for electrons": {"bar": "missed, with only four measured junctions against the six needed, though those were 0.05 eV off on average", "least_change_taken_as_resolved": "0.2 eV"}}}, "limits": "The atoms are at rest and the interfaces abrupt. Each layer is taken as coherent and uniform, whether or not it could be grown so. This method's gaps are mostly too small, by up to about 0.3 eV in cubic III–V compounds, 0.5 in cubic II–VI ones and 0.9 in ZnO, so it can close a narrow gap that is really open. Against the centre of the top levels in cells of 256 atoms, in r²SCAN without spin–orbit coupling, an alloy's valence edge was mostly within 0.04 eV, but up to 0.12 too low in alloys of very unlike anions, whose highest, partly localised level lay up to 0.18 above it. The small cell also mixes the valleys, so the conduction edge can lie 0.3 eV above the cell's lowest level, and is then uncertain by about 0.1.", "definition": "A barrier is the step in energy that a carrier meets in passing from the first layer into the second, as the mean of the superlattice's two interfaces. For electrons it is the second layer's conduction edge less the first's, and for holes the first layer's valence edge less the second's.", "barriers_eV": {"HSE06": {"electrons": 0.697, "holes": -0.388}, "HSE06 with spin–orbit coupling": {"electrons": 0.697, "holes": -0.481}}, "alignment_as_calculated": "of type II, with electrons in the first layer and holes in the second, whose edges lie 0.02 eV apart (within the method's error of touching)", "first_layer": {"material": "Si0.96875Sn0.03125", "cell": "one special quasirandom structure of 32 atoms", "unstrained_a_by_Vegards_law_A": 5.466, "mean_strain_in_plane_percent": 3.37, "strain_along_growth_axis_percent": -2.56, "mean_tensile_stress_in_plane_GPa": 5.5, "mean_bond_lengths_A": {"Si–Si": 2.392, "Si–Sn": 2.549}, "band_gap_eV": {"HSE06": 0.503, "HSE06 with spin–orbit coupling": 0.5}, "HSE06_valleys_above_conduction_edge_eV": {"Δ": [0.55, 0.55, 0.0], "X": [0.66, 0.66, 0.19], "L": [1.04, 1.04, 1.04, 1.04], "Γ": [2.24]}, "splitting_of_top_two_valence_bands_from_its_parents_under_this_strain_eV": 0.4, "small_cells_own_highest_level_above_the_valence_edge_eV": -0.036, "structure_before_relaxing": {"cell_A": [[7.99, 0.0, 0.0], [0.0, 7.99, 0.0], [0.0, 0.0, 10.597]], "symbols": ["Si", "Si", "Si", "Si", "Si", "Si", "Si", "Si", "Si", "Si", "Si", "Si", "Si", "Si", "Si", "Si", "Si", "Si", "Si", "Si", "Si", "Si", "Si", "Si", "Si", "Si", "Si", "Si", "Si", "Sn", "Si", "Si"], "positions_A": [[0.0, 0.0, 0.662], [1.998, 0.0, 1.987], [1.998, 1.998, 3.312], [0.0, 1.998, 4.636], [0.0, 0.0, 5.961], [1.998, 0.0, 7.285], [1.998, 1.998, 8.61], [0.0, 1.998, 9.935], [0.0, 3.995, 0.662], [1.998, 3.995, 1.987], [1.998, 5.993, 3.312], [0.0, 5.993, 4.636], [0.0, 3.995, 5.961], [1.998, 3.995, 7.285], [1.998, 5.993, 8.61], [0.0, 5.993, 9.935], [3.995, 0.0, 0.662], [5.993, 0.0, 1.987], [5.993, 1.998, 3.312], [3.995, 1.998, 4.636], [3.995, 0.0, 5.961], [5.993, 0.0, 7.285], [5.993, 1.998, 8.61], [3.995, 1.998, 9.935], [3.995, 3.995, 0.662], [5.993, 3.995, 1.987], [5.993, 5.993, 3.312], [3.995, 5.993, 4.636], [3.995, 3.995, 5.961], [5.993, 3.995, 7.285], [5.993, 5.993, 8.61], [3.995, 5.993, 9.935]]}, "structure_after_relaxing": {"cell_A": [[7.99, 0.0, 0.0], [0.0, 7.99, 0.0], [0.0, 0.0, 10.652]], "symbols": ["Si", "Si", "Si", "Si", "Si", "Si", "Si", "Si", "Si", "Si", "Si", "Si", "Si", "Si", "Si", "Si", "Si", "Si", "Si", "Si", "Si", "Si", "Si", "Si", "Si", "Si", "Si", "Si", "Si", "Sn", "Si", "Si"], "positions_A": [[0.02, -0.0, 0.694], [1.998, -0.0, 1.997], [1.998, 1.978, 3.301], [0.02, 1.983, 4.633], [0.005, 0.0, 5.992], [1.998, 0.0, 7.323], [1.998, 1.993, 8.654], [0.015, 1.977, 10.013], [-0.002, 3.995, 0.665], [1.998, 3.995, 1.992], [1.998, 6.012, 3.301], [0.02, 6.008, 4.633], [0.116, 3.995, 5.899], [1.998, 3.995, 7.32], [1.998, 5.997, 8.654], [0.015, 6.013, 10.013], [3.975, -0.0, 0.694], [5.993, 0.0, 2.002], [5.993, 2.0, 3.329], [3.975, 1.983, 4.633], [3.991, 0.0, 5.992], [5.993, -0.0, 7.326], [5.993, 1.881, 8.747], [3.98, 1.977, 10.013], [3.997, 3.995, 0.665], [5.993, 3.995, 1.997], [5.993, 5.991, 3.329], [3.975, 6.008, 4.633], [3.879, 3.995, 5.899], [5.993, 3.995, 7.323], [5.993, 6.109, 8.747], [3.98, 6.013, 10.013]]}}, "second_layer": {"material": "Ge", "cell": "four atoms", "unstrained_a_by_Vegards_law_A": 5.65, "mean_strain_in_plane_percent": 0.0, "strain_along_growth_axis_percent": 0.0, "mean_tensile_stress_in_plane_GPa": -0.0, "mean_bond_lengths_A": {"Ge–Ge": 2.447}, "band_gap_eV": {"HSE06": 0.812, "HSE06 with spin–orbit coupling": 0.716}, "HSE06_valleys_above_conduction_edge_eV": {"L": [-0.0, -0.0, 0.0, 0.0], "Γ": [0.09], "Δ": [0.24, 0.24, 0.24], "X": [0.44, 0.44, 0.44]}, "r2SCAN_splitting_of_top_two_valence_bands_eV": 0.0, "structure_before_relaxing": {"cell_A": [[3.995, 0.0, 0.0], [0.0, 3.995, 0.0], [0.0, 0.0, 5.65]], "symbols": ["Ge", "Ge", "Ge", "Ge"], "positions_A": [[0.0, 0.0, 0.706], [1.998, 0.0, 2.119], [1.998, 1.998, 3.531], [0.0, 1.998, 4.944]]}, "structure_after_relaxing": {"cell_A": [[3.995, 0.0, 0.0], [0.0, 3.995, 0.0], [0.0, 0.0, 5.65]], "symbols": ["Ge", "Ge", "Ge", "Ge"], "positions_A": [[0.0, 0.0, 0.706], [1.998, 0.0, 2.119], [1.998, 1.998, 3.531], [0.0, 1.998, 4.944]]}}, "superlattice_before_relaxing": {"cell_A": [[7.99, 0.0, 0.0], [0.0, 7.99, 0.0], [0.0, 0.0, 32.927]], "symbols": ["Si", "Si", "Si", "Si", "Si", "Si", "Si", "Si", "Si", "Si", "Si", "Si", "Si", "Si", "Si", "Si", "Si", "Si", "Si", "Si", "Si", "Si", "Si", "Si", "Si", "Si", "Si", "Si", "Si", "Sn", "Si", "Si", "Si", "Si", "Si", "Si", "Si", "Si", "Si", "Si", "Si", "Si", "Si", "Si", "Si", "Si", "Si", "Si", "Ge", "Ge", "Ge", "Ge", "Ge", "Ge", "Ge", "Ge", "Ge", "Ge", "Ge", "Ge", "Ge", "Ge", "Ge", "Ge", "Ge", "Ge", "Ge", "Ge", "Ge", "Ge", "Ge", "Ge", "Ge", "Ge", "Ge", "Ge", "Ge", "Ge", "Ge", "Ge", "Ge", "Ge", "Ge", "Ge", "Ge", "Ge", "Ge", "Ge", "Ge", "Ge", "Ge", "Ge", "Ge", "Ge", "Ge", "Ge"], "positions_A": [[0.02, 0.0, 0.694], [1.998, 0.0, 1.997], [1.998, 1.978, 3.301], [0.02, 1.983, 4.633], [0.005, 0.0, 5.992], [1.998, 0.0, 7.323], [1.998, 1.993, 8.654], [0.015, 1.977, 10.013], [7.988, 3.995, 0.665], [1.998, 3.995, 1.992], [1.998, 6.012, 3.301], [0.02, 6.008, 4.633], [0.116, 3.995, 5.899], [1.998, 3.995, 7.32], [1.998, 5.997, 8.654], [0.015, 6.013, 10.013], [3.975, 0.0, 0.694], [5.993, 0.0, 2.002], [5.993, 2.0, 3.329], [3.975, 1.983, 4.633], [3.991, 0.0, 5.992], [5.993, 0.0, 7.326], [5.993, 1.881, 8.747], [3.98, 1.977, 10.013], [3.997, 3.995, 0.665], [5.993, 3.995, 1.997], [5.993, 5.991, 3.329], [3.975, 6.008, 4.633], [3.879, 3.995, 5.899], [5.993, 3.995, 7.323], [5.993, 6.109, 8.747], [3.98, 6.013, 10.013], [0.02, 0.0, 11.345], [1.998, 0.0, 12.649], [1.998, 1.978, 13.952], [0.02, 1.983, 15.285], [7.988, 3.995, 11.317], [1.998, 3.995, 12.644], [1.998, 6.012, 13.952], [0.02, 6.008, 15.285], [3.975, 0.0, 11.345], [5.993, 0.0, 12.654], [5.993, 2.0, 13.981], [3.975, 1.983, 15.285], [3.997, 3.995, 11.317], [5.993, 3.995, 12.649], [5.993, 5.991, 13.981], [3.975, 6.008, 15.285], [7.99, 7.99, 16.684], [1.998, 7.99, 18.096], [1.998, 1.998, 19.509], [7.99, 1.998, 20.921], [7.99, 7.99, 22.334], [1.998, 7.99, 23.746], [1.998, 1.998, 25.159], [7.99, 1.998, 26.571], [7.99, 7.99, 27.984], [1.998, 7.99, 29.396], [1.998, 1.998, 30.809], [7.99, 1.998, 32.221], [7.99, 3.995, 16.684], [1.998, 3.995, 18.096], [1.998, 5.993, 19.509], [7.99, 5.993, 20.921], [7.99, 3.995, 22.334], [1.998, 3.995, 23.746], [1.998, 5.993, 25.159], [7.99, 5.993, 26.571], [7.99, 3.995, 27.984], [1.998, 3.995, 29.396], [1.998, 5.993, 30.809], [7.99, 5.993, 32.221], [3.995, 7.99, 16.684], [5.993, 7.99, 18.096], [5.993, 1.998, 19.509], [3.995, 1.998, 20.921], [3.995, 7.99, 22.334], [5.993, 7.99, 23.746], [5.993, 1.998, 25.159], [3.995, 1.998, 26.571], [3.995, 7.99, 27.984], [5.993, 7.99, 29.396], [5.993, 1.998, 30.809], [3.995, 1.998, 32.221], [3.995, 3.995, 16.684], [5.993, 3.995, 18.096], [5.993, 5.993, 19.509], [3.995, 5.993, 20.921], [3.995, 3.995, 22.334], [5.993, 3.995, 23.746], [5.993, 5.993, 25.159], [3.995, 5.993, 26.571], [3.995, 3.995, 27.984], [5.993, 3.995, 29.396], [5.993, 5.993, 30.809], [3.995, 5.993, 32.221]]}, "superlattice_after_relaxing": {"cell_A": [[7.99, 0.0, 0.0], [0.0, 7.99, 0.0], [0.0, 0.0, 32.927]], "symbols": ["Si", "Si", "Si", "Si", "Si", "Si", "Si", "Si", "Si", "Si", "Si", "Si", "Si", "Si", "Si", "Si", "Si", "Si", "Si", "Si", "Si", "Si", "Si", "Si", "Si", "Si", "Si", "Si", "Si", "Sn", "Si", "Si", "Si", "Si", "Si", "Si", "Si", "Si", "Si", "Si", "Si", "Si", "Si", "Si", "Si", "Si", "Si", "Si", "Ge", "Ge", "Ge", "Ge", "Ge", "Ge", "Ge", "Ge", "Ge", "Ge", "Ge", "Ge", "Ge", "Ge", "Ge", "Ge", "Ge", "Ge", "Ge", "Ge", "Ge", "Ge", "Ge", "Ge", "Ge", "Ge", "Ge", "Ge", "Ge", "Ge", "Ge", "Ge", "Ge", "Ge", "Ge", "Ge", "Ge", "Ge", "Ge", "Ge", "Ge", "Ge", "Ge", "Ge", "Ge", "Ge", "Ge", "Ge"], "positions_A": [[-0.012, -0.0, 0.681], [1.998, -0.0, 1.958], [1.998, 1.967, 3.295], [0.024, 1.977, 4.637], [0.005, -0.0, 5.999], [1.998, -0.0, 7.327], [1.998, 1.993, 8.654], [0.02, 1.974, 10.017], [7.988, 3.995, 0.701], [1.998, 3.995, 2.012], [1.998, 6.023, 3.295], [0.024, 6.013, 4.637], [0.12, 3.995, 5.898], [1.998, 3.995, 7.321], [1.998, 5.998, 8.654], [0.02, 6.017, 10.017], [4.007, -0.0, 0.681], [5.993, -0.0, 2.016], [5.993, 1.997, 3.343], [3.971, 1.977, 4.637], [3.99, -0.0, 5.999], [5.993, -0.0, 7.333], [5.993, 1.878, 8.756], [3.975, 1.974, 10.017], [3.998, 3.995, 0.701], [5.993, 3.995, 2.021], [5.993, 5.994, 3.343], [3.971, 6.013, 4.637], [3.875, 3.995, 5.898], [5.993, 3.995, 7.327], [5.993, 6.113, 8.756], [3.975, 6.017, 10.017], [0.031, 0.0, 11.359], [1.998, 0.0, 12.695], [1.998, 2.009, 13.979], [-0.004, 2.004, 15.28], [7.991, 3.995, 11.311], [1.998, 3.995, 12.637], [1.998, 5.981, 13.979], [-0.004, 5.987, 15.28], [3.965, 0.0, 11.359], [5.993, 0.0, 12.642], [5.993, 2.0, 13.959], [3.999, 2.004, 15.28], [3.994, 3.995, 11.311], [5.993, 3.995, 12.632], [5.993, 5.99, 13.959], [3.999, 5.987, 15.28], [7.989, 7.99, 16.637], [1.998, 7.99, 18.06], [1.998, 1.996, 19.481], [7.991, 1.997, 20.901], [7.991, 7.99, 22.321], [1.998, 7.99, 23.739], [1.998, 1.997, 25.157], [7.991, 1.997, 26.577], [7.991, 7.99, 27.997], [1.998, 7.99, 29.42], [1.998, 1.999, 30.838], [7.984, 2.002, 32.256], [7.985, 3.995, 16.648], [1.998, 3.995, 18.065], [1.998, 5.994, 19.481], [7.991, 5.994, 20.901], [7.99, 3.995, 22.319], [1.998, 3.995, 23.739], [1.998, 5.993, 25.157], [7.991, 5.993, 26.577], [7.992, 3.995, 27.994], [1.998, 3.995, 29.416], [1.998, 5.991, 30.838], [7.984, 5.988, 32.256], [3.997, 7.99, 16.637], [5.993, 7.99, 18.064], [5.993, 1.996, 19.484], [3.995, 1.997, 20.901], [3.995, 7.99, 22.321], [5.993, 7.99, 23.74], [5.993, 1.997, 25.159], [3.994, 1.997, 26.577], [3.994, 7.99, 27.997], [5.993, 7.99, 29.415], [5.993, 2.002, 30.827], [4.001, 2.002, 32.256], [4.0, 3.995, 16.648], [5.993, 3.995, 18.073], [5.993, 5.995, 19.484], [3.995, 5.994, 20.901], [3.995, 3.995, 22.319], [5.993, 3.995, 23.74], [5.993, 5.993, 25.159], [3.994, 5.993, 26.577], [3.993, 3.995, 27.994], [5.993, 3.995, 29.407], [5.993, 5.988, 30.827], [4.001, 5.988, 32.256]]}, "run_times": ["r²SCAN+rVV10 relaxation of a strained layer in VASP, 2 runs (4 to 32 atoms): 76 to 864 s each on 16 vCPUs (AMD EPYC, Intel Xeon).", "r²SCAN and HSE06 levels of a strained layer in VASP, 2 runs (4 to 32 atoms): 237 to 339 s each on 16 vCPUs (Intel Xeon).", "r²SCAN levels of a strained layer, without and with spin–orbit coupling, in VASP, 2 runs (4 to 32 atoms): 44 to 211 s each on 16 vCPUs (AMD EPYC).", "r²SCAN relaxation of the superlattice in VASP (96 atoms): 1,369 s on 60 vCPUs (Intel Xeon)."]}